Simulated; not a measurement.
{"formula": "CsCeTe4", "space_group": "P4/nbm", "property": "band gap", "method": {"name": "HSE06, without phonons or spin–orbit coupling", "program": "dft", "known_error": "We have no test on such magnets, and in our tests on 44 magnetic insulators of 3d metals HSE06 missed the measured gap by 0.7 eV on average."}, "notes": ["The least direct gap is taken within one spin.", "HSE06's band edges were sought on its k-mesh, at points where the ground state's bands lie at or near their edges, and where its own levels pointed to a narrower gap. So a place that symmetry doesn't fix is usually taken from those bands, and is only rough.", "Spin–orbit coupling, which is left out, splits a partly filled f shell, and may change this gap markedly.", "Coordinates of k are in the reciprocal axes of the conventional cell.", "The remaining notes are on the crystal's structure and ground state.", "r²SCAN leaves the 4f electron of trivalent Ce at the Fermi level, which can make an insulator a metal. A partly filled 4f shell has several states in r²SCAN, and a calculation can end in one that is up to 0.1 eV per atom above the lowest.", "r²SCAN+rVV10 can choose the wrong magnetic order, or give one to a crystal that really has none."], "caution": "The crystal's structure or ground state is in some doubt; see the notes after the results.", "values": {"band_gap_eV": 0.99, "gap_type": "between opposite spins", "valence_top_at": "Γ", "conduction_bottom_at": "near k = (0.25, 0.25, 0)", "least_direct_gap_eV": 1.76, "least_direct_gap_at": "Γ", "band_gap_with_spin_orbit_eV": null}, "structure": {"origin_choice": 2, "cell": {"a": 6.982, "c": 9.48}, "sites": [["Cs", "2a", 0.25, 0.25, 0], ["Ce", "2b", 0.25, 0.25, 0.5], ["Te", "8m", 0.1085, 0.8915, 0.3003]], "relaxed_in": "r²SCAN+rVV10", "starting_structure": "a calculated one from the Open Quantum Materials Database"}, "ground_state": {"method": "r²SCAN+rVV10", "program": "dft", "energy_above_hull_meV_per_atom": 3, "band_gap_eV": 0.61, "band_gap_with_spin_orbit_eV": 0.57, "magnetic_order": "ferromagnetic", "kind_of_order_is_decided_in_this_method": false}, "notes_on_the_results": {"notes": ["The valence top is in the minority spin, and the conduction bottom in the other.", "HSE06 with spin–orbit coupling isn't set up here for magnets. The change that the coupling makes in r²SCAN+rVV10 would leave a gap of 0.95 eV, but what it does to this partly filled shell there needn't hold in HSE06.", "The remaining notes are on the crystal's structure and ground state.", "The magnetic order is undecided, since the states that were compared may fill their orbitals differently."]}, "run_times": {"this_property": ["HSE06 single point with band energies, with its SCF unconverged (12 atoms, 3×3×3 k-mesh, bands at 9 k-points, spin-polarised): 58 s on 16 vCPUs (AMD EPYC).", "HSE06 single point with band energies (12 atoms, 3×3×3 k-mesh, bands at 9 k-points, spin-polarised): 6.6 min on 16 vCPUs (AMD EPYC).", "HSE06 single point with band energies (12 atoms, 3×3×3 k-mesh, bands at 9 k-points, spin-polarised): 6.3 min on 32 vCPUs (Intel Xeon).", "PBEsol+U single point, 2 runs (12 atoms, 8 k-points, spin-polarised): 10 to 29 s each on 4 vCPUs.", "PBEsol+U search for the lowest filling of the orbitals (12 atoms, 8 k-points, spin-polarised, light settings): 33 s on 4 vCPUs (Intel Xeon).", "Together these used 5.5 vCPU-hours."]}}